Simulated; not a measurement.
{"compound": "In(C7H13N2)(Me)2", "formula": "C9H19InN2", "g_per_mol": 270.1, "ligands_with_charges_guessed_from_their_bond_lengths": {"C7H13N2": "CN=C(C)C=C(C)[N-]C, bound by 2 N in the start", "Me": "[CH3-], bound by 1 C in the start"}, "crystal": "This packing is hypothetical. The start is the measured structure of Al(C7H13N2)(Me)2 (at 298 K, Li et al., 2013, doi:10.1039/c3dt50372k; COD 7022947), with its Al replaced by In. A real crystal of the compound, if there is one, may pack or join in another way, which would probably make it less volatile. As it's used here, it's in Pmmn and is made of molecules, with 2 C9H19InN2 in a primitive cell.", "method": "Plane-wave PAW DFT in VASP 6.6.1, at 520 eV, without spin–orbit coupling. rev-vdW-DF2 relaxed the crystal, with its cell and in its starting symmetry unless a mode at Γ proved clearly unstable, and the free molecule. r²SCAN-D4, r²SCAN+rVV10 and, in all but the dearest crystals, PBE0-D4 are single points on those structures. The compound is taken to stay this crystal and to evaporate whole: melting, other crystal forms, the loss of a ligand and decomposition weren't calculated, so a value doesn't show that it can be sublimed. Each molecule is in a cube that keeps it over 9 Å from its images, with a dipole correction. The crystal's k-mesh is 2×2×2 for its energies, in a primitive cell of 7.6×8.1×9.3 Å. PBE0's exact exchange is cut off at 7 Å in both phases. No larger or smaller molecule was tried in the vapour. Every method shares rev-vdW-DF2's harmonic vibrations. The crystal has no thermal expansion or disorder, which overstates the entropy of sublimation and the pressure. The gas is ideal, with one conformer and any mirror image. Above its melting point the real pressure is the liquid's, which is lower. The vibrations come from finite differences, of 0.007 Å in the gas and 0.015 Å in the crystal, in a cell of 124 atoms at one k-point, with Phonopy and no dipole–dipole correction. Imaginary modes count as real, and none as under 8 cm⁻¹. By our own approximation, each group that can turn has a weak further spring, so that its entropy tends to a free rotor's and doesn't grow without limit.", "known_errors": ["In a check against measurements, rev-vdW-DF2 met our marks for enthalpies and temperatures, but missed our mark for changes between like compounds. They're mostly halides, carbonyls, cyclopentadienyls and β-diketonates, with no amide or alkoxide. Some vibrations, single points and gases' shapes were redone after its first scores.", "On 69 measured crystals the enthalpy's mean error was 13% in rev-vdW-DF2, 13% in r²SCAN-D4, 19% in r²SCAN+rVV10 and 11% in PBE0-D4, with biases of +8%, +3%, +17% and +3%. Part of that is the measurements', as two of one compound differ by 13% on average, in the 39 that have several. In rev-vdW-DF2 the change between 92 like pairs was off by 14 kJ/mol (81% of its mean size), with the right sign in 40 of the 53 changes of 10 kJ/mol or more.", "On 29, the kelvins at which a measured pressure is reached were off by 8%, 12%, 8% and 12%, in that order of methods, and the pressures by a mean 1.0, 1.6, 1.0 and 1.7 powers of ten. For the 16 metal-organics, hypothetical packings included, log10 of the calculated pressure over the measured one averaged +1.2, +1.9, +0.1 and +2.4, and 9 M(acac)3's entropies of sublimation were 12 to 20% too high, which r²SCAN+rVV10's high enthalpies offset.", "Hypothetical packings were off by 24% in 25 enthalpies and 15% in 6 temperatures, in rev-vdW-DF2. The worst temperature, ZrBr4's, was off by -44%.", "A second DFT program, our DFT code, repeated 44 early crystals' static energies on the same structures. It differed by a mean 1.5% in r²SCAN+rVV10, but was always lower in rev-vdW-DF2: by 4 to 7% for compounds with carbon, and by up to 18% for halides.", "In small crystals, 680 eV (six tested) or finer grids (five) moved the static energies by 0.6% at most. Another 3 Å on the least vacuum and the mesh's least repeat (eleven) moved them by up to 0.3%, or 2% in SbI3. A larger cell for the vibrations moved six crystals' entropies by up to 1.6%, and their lowest optical modes by up to 7%, but in 39 whose first cell had forces of over 0.04 eV/Å it moved the entropy by up to 6%, and in 17 of those a low mode by 10 to 58%. ", "For a random 30 early molecules of over 35 atoms, a longer search of the gas's shapes, from another seed, gained at most 0.6 kJ/mol (0.3% of the static energy). "], "spin": {"net_unpaired_electrons": "0", "about": "No other spin of the crystal's own molecule was calculated."}, "sublimation": [{"change": "In(C7H13N2)(Me)2, crystal → In(C7H13N2)(Me)2, gas", "static_energy_kJ_per_mol": {"rev-vdW-DF2": 100.5, "r²SCAN-D4": 94.8, "r²SCAN+rVV10": 104.6, "PBE0-D4": 92.2, "range": "12.4 kJ/mol, 13% of their mean size"}, "enthalpy_at_298_K_kJ_per_mol": {"rev-vdW-DF2": 94.2, "r²SCAN-D4": 88.4, "r²SCAN+rVV10": 98.3, "PBE0-D4": 85.9, "range": "12.4 kJ/mol, 14% of their mean size"}, "entropy_at_298_K_and_1_bar_J_per_mol_K": 218, "zero_point_change_kJ_per_mol": -4.4}], "vapour_pressure_over_the_crystal": {"°C": [25, 75, 125], "log10_Pa": {"r²SCAN-D4": [0.9, 3.1, 4.8], "r²SCAN+rVV10": [-0.8, 1.6, 3.5], "PBE0-D4": [1.4, 3.5, 5.1]}, "K_at_which_it_is_133_Pa_(1_Torr)": {"rev-vdW-DF2": 345, "r²SCAN-D4": 324, "r²SCAN+rVV10": 360, "PBE0-D4": 314, "range": "46 K, 14% of their mean size"}}, "parts_of_the_first_static_energy_kJ_per_mol": {"parting_the_rigid_molecules_in_rev-vdW-DF2": 103.3, "their_relaxing_in_the_gas_in_rev-vdW-DF2": -2.8, "the_D4_term_of_r²SCAN-D4": 55.1, "the_D4_term_of_PBE0-D4": 93.2}, "in_rev-vdW-DF2": {"mean_bonds_Å": {"relaxed_crystal": {"In–N": 2.199, "In–C": 2.181}, "gas": {"In–N": 2.205, "In–C": 2.18}}, "crystal": {"stability": "In its first symmetry it had an imaginary mode at Γ, so it was pushed along that and relaxed again. That lowered it by 0.9 kJ/mol, and every value is of this lower form, of which the measured one may be an average.", "density_g_per_cm3": 1.567, "short_contacts_between_molecules_Å": {"H···H": 2.15, "C···C": 3.49, "C···H": 2.92}, "lowest_optical_modes_at_Γ_cm-1": "22i 10i 30 41 42 44 53 58 63 69 70 84", "space_group": "P2_12_12", "hall_symbol": "P 2 2ab", "cell_Å_and_degrees": [7.563, 9.33, 8.111, 90.0, 90.0, 90.0], "fractional_sites": "In 0.0000 0.0000 0.8222; N 0.9966 0.8355 0.6280; C 0.0000 0.0000 0.3946; C 0.9989 0.8620 0.4666; C 0.0006 0.7365 0.3487; C 0.9975 0.6871 0.6849; C 0.7494 0.0215 0.9528; H 0.0000 0.0000 0.2602; H 0.0032 0.7731 0.2200; H 0.8829 0.6680 0.3660; H 0.1176 0.6681 0.3697; H 0.8784 0.6275 0.6447; H 0.9996 0.6845 0.8205; H 0.1150 0.6275 0.6412; H 0.6393 0.9781 0.8801; H 0.7536 0.9663 0.0725; H 0.7244 0.1362 0.9755"}, "gas": {"In(C7H13N2)(Me)2": {"search": "The learned potential OrbMol-v2 relaxed 16 shaken starts, with any groups turned, and no other isomer tried. DFT relaxed the shape that it has in the crystal's start, and the potential's lowest. They ended within 0.3 kJ/mol.", "ligand_atoms_at_bonding_distance": "In has 2 C and 2 N", "dipole_D": 1.67, "symmetry_within_0.3_Å": {"symmetry_number": 2}, "lowest_modes_cm-1": "8 35 38 57 74 86 95 99 109 112 148 177", "structure_Å": "In -0.961 0.253 -0.307; N 0.551 -1.226 -0.928; N 0.436 0.967 1.243; C 2.236 -0.588 0.713; C 1.748 -1.363 -0.364; C 1.652 0.468 1.448; C 2.684 -2.425 -0.898; C 2.502 1.060 2.551; C 0.175 -2.096 -2.036; C -0.043 2.061 2.078; C -1.045 1.783 -1.857; C -2.552 -0.836 0.710; H 3.242 -0.853 1.034; H 3.632 -2.431 -0.347; H 2.904 -2.258 -1.965; H 2.231 -3.427 -0.820; H 3.475 0.560 2.613; H 2.674 2.136 2.384; H 2.001 0.967 3.529; H 0.846 -1.986 -2.908; H -0.841 -1.840 -2.372; H 0.167 -3.164 -1.753; H 0.586 2.966 1.993; H -1.060 2.340 1.766; H -0.092 1.787 3.148; H -0.020 2.088 -2.111; H -1.537 1.400 -2.762; H -1.603 2.664 -1.510; H -2.102 -1.530 1.434; H -3.155 -1.412 -0.007; H -3.221 -0.148 1.245"}}}, "doubts": ["In is larger than Al, and has few and small ligands here, so the real compound may well form bridges, and be far less volatile.", "Some of these results are doubtful; see the notes after them."], "notes_on_the_results": {"doubts": ["Free In(C7H13N2)(Me)2 has 1 mode under 15 cm⁻¹ in size. Unless it's only a group's turning, such a mode swings too far in the harmonic model, and each may overstate the pressure two to four times."]}, "run_times": ["r²SCAN single point on a molecule, to choose its spin, in VASP (31 atoms): 57 s on 16 vCPUs (AMD EPYC).", "rev-vdW-DF2 relaxation of a crystal and its cell in VASP, 2 runs (62 atoms): 128 to 176 s each on 16 vCPUs (AMD EPYC, Intel Xeon).", "rev-vdW-DF2 force constants of a crystal by finite differences in VASP, 2 runs (124 atoms): 2,166 to 3,011 s each on 16 vCPUs (AMD EPYC).", "phonons and free energies from the force constants, in Phonopy, 2 runs (62 atoms): 3 to 5 s each on 4 vCPUs (AMD EPYC).", "single points on a crystal, up to r²SCAN+rVV10, in VASP (62 atoms): 109 s on 16 vCPUs (AMD EPYC).", "single points on a crystal, up to PBE0, in VASP (62 atoms): 254 s on 16 vCPUs (AMD EPYC).", "rev-vdW-DF2 single point on a molecule in its crystal's shape, in VASP (31 atoms): 86 s on 16 vCPUs (AMD EPYC).", "a search of a molecule's shapes, with the learned potential OrbMol-v2 (31 atoms): 41 s on 8 vCPUs (AMD EPYC).", "rev-vdW-DF2 relaxation of a molecule in VASP, 2 runs (31 atoms): 528 to 618 s each on 16 vCPUs (AMD EPYC).", "rev-vdW-DF2 force constants of a molecule by finite differences in VASP, 2 runs (31 atoms): 1,768 to 1,791 s each on 16 vCPUs (Intel Xeon).", "single points on a molecule, up to r²SCAN+rVV10, in VASP (31 atoms): 438 s on 16 vCPUs (AMD EPYC).", "single points on a molecule, up to PBE0, in VASP (31 atoms): 191 s on 16 vCPUs (Intel Xeon)."]}